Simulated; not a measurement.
{"formula": "TaV4Mn5", "space_group": "P4/mmm", "property": "magnetocrystalline anisotropy and orbital moments", "method": {"name": "r²SCAN with spin–orbit coupling, in the projected form, by second variation, summed by tetrahedra", "program": "dft", "known_error": "On 20 ferromagnetic metals in our tests, given their measured structures and orders, it had the measured easy direction for 16 and the anisotropy constant within a factor of two for 10, but another order can reverse its sign. r²SCAN has no unique form for spins that can tilt. On 60 random magnets with small cells, in the DFT code but with smearing, older PAW data and coarser k-meshes, the spin–orbit part in its multicollinear form, which we trust less, differed from the projected form's by a median of 21%, and had the other sign for 6. In the projected form, second variation came within 10% of self-consistent runs for 56 of the 58 of those that had both."}, "notes": ["With so heavy an element, second variation can be a third off a self-consistent result.", "The anisotropy is for 0 K, and includes the dipolar energy. We haven't tested the orbital moments against measurements.", "The remaining notes are on the crystal's structure and ground state.", "r²SCAN can give a metal moments that are too large, or that the real one lacks, and can choose the wrong order.", "r²SCAN's large moments on V made several metals' volumes over 5% too large in our tests."], "values": {"anisotropy_constant_MJ_per_m3": 1.93, "anisotropy_energy_meV_per_magnetic_atom": 0.18, "easy_axis": "c", "direction_is_clear_of_the_k_point_error": true, "orbital_moments_μB": {"spins along c": {"V1": -0.022, "V2": -0.025, "Mn1": 0.009, "Mn2": -0.004, "Mn3": 0.009}, "spins along a": {"V1": -0.024, "V2": -0.024, "Mn1": 0.009, "Mn2": 0.008, "Mn3": 0.009}}}, "structure": {"cell": {"a": 2.958, "c": 15.585}, "sites": [["Ta", "1a", 0, 0, 0], ["V", "2g", 0, 0, 0.2102], ["V", "2g", 0, 0, 0.4036], ["Mn", "1d", 0.5, 0.5, 0.5], ["Mn", "2h", 0.5, 0.5, 0.1177], ["Mn", "2h", 0.5, 0.5, 0.3081]], "relaxed_in": "r²SCAN", "starting_structure": "a calculated one from the Alexandria database"}, "ground_state": {"method": "r²SCAN", "program": "dft", "energy_above_hull_meV_per_atom": 25, "magnetic_order": "antiferromagnetic"}, "notes_on_the_results": {"notes": ["In the calculated order, spins are opposed in all of the Mn2–V1 pairs at 2.54 Å and in all of the Mn3–V2 pairs at 2.57 Å. An element's sites are numbered as they come in the structure. The real crystal's pattern can be another.", "Spin–orbit coupling is added to the collinear state by second variation. In r²SCAN the spin moments within atomic spheres are V1 ±1.97, V2 ±1.98, Mn1 ±2.65, Mn2 ±2.78, Mn3 ±2.68 μB. The magnetic atoms are taken to be those of V1, V2, Mn1, Mn2 and Mn3.", "The easy axis is c. Spins at right angles to it, along a, cost 0.182 meV per magnetic atom more, so K = 1.93 MJ/m³, to within about 0.07 from the k-points and how they are summed.", "In meV per magnetic atom, the energy along a less that along c is made of +0.191 from spin–orbit coupling in second variation with smearing, +0.004 from removing the smearing and −0.013 from the dipolar fields between the atoms (without a sample's shape). Half the change in each element's spin–orbit energy is Ta +0.178, V +0.013, Mn +0.004. That splits what two elements cause together equally between them, and would add up to the first part if second order were exact.", "Orbital moments are means over a site's atoms, projected on orthogonalised (Löwdin) atomic orbitals, in second variation, and positive where parallel to the atom's spin.", "The dipolar part is summed over the spin density of the run without spin–orbit coupling. It leaves out each atom's field on itself, taking an atom to be all the points that lie nearest to it.", "In its projected form, r²SCAN sees the spin density only along the direction that is being tested, so a tilt of the spins away from that direction has no exchange field.", "The finest k-mesh has 1,296 points. The directions' energies are summed on it by tetrahedra, which have no smearing but converge more slowly with the k-mesh. The density, the spin and orbital moments and the elements' shares have a Gaussian smearing of 0.1 eV. The PAW data and the cutoff, of 528 eV, are the defaults of the DFT code."]}, "run_times": {"this_property": ["r²SCAN single point (20 atoms, 162 k-points, spin-polarised): 53 s on 8 vCPUs (Intel Xeon).", "NumPy and SciPy, dipolar sum over the spin density: 9 s on 8 vCPUs (Intel Xeon).", "r²SCAN single point with force-theorem magnetic anisotropy, continued from the converged state, 2 runs (20 atoms, 162 k-points, spin-polarised): 2.9 min and 7.3 min (1,296-point k-mesh for the non-self-consistent bands) on 8 vCPUs (Intel Xeon).", "Together these used 90 vCPU-minutes."]}}